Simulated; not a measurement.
{"formula": "MnZn2", "space_group": "P6/mmm", "property": "plasma frequency and Fermi velocity", "method": {"name": "r²SCAN", "program": "The DFT code and BoltzTraP2 26.3.1", "known_error": "In our tests on 28 metals, its plasma frequencies missed the measured ones by 13% in the median and were mostly too high, most of all in the magnets Fe and FeSn, at 1.7 and 2.6 times the measured."}, "notes": ["BoltzTraP2 interpolated the bands from 6992 irreducible k-points. The sums over the Fermi surface are at 300 K, without spin–orbit coupling, averaged over magnetic domains. The plasma frequency is Drude's, unscreened. All electrons are taken to have one mean free path λ, which isn't calculated. Correlations that make electrons heavier are left out.", "These are the figures of the magnetic order that is given, and can change much with that order.", "The remaining notes are on the crystal's structure and ground state.", "A non-collinear magnetic order, of which none was calculated, may be lower.", "r²SCAN can give a metal moments that are too large, or that the real one lacks, and can choose the wrong order.", "r²SCAN's large moments on Mn made several metals' volumes over 5% too large in our tests."], "caution": "The crystal's structure or ground state is in some doubt; see the notes after the results.", "structure": {"cell": {"a": 4.235, "c": 2.771}, "sites": [["Mn", "1a", 0, 0, 0], ["Zn", "2d", "1/3", "2/3", 0.5]], "relaxed_in": "r²SCAN", "starting_structure": "a calculated one from the Alexandria database"}, "values": {"plasma_frequency_eV": 4.09, "rms_fermi_velocity_1e5_m_per_s": 5.53, "resistivity_times_mean_free_path_1e-16_ohm_m2": 17.4, "lowest_plasma_frequency_eV": 3.9, "highest_plasma_frequency_eV": 4.45, "resistivity_times_mean_free_path_along_best_axis_1e-16_ohm_m2": 15.5, "resistivity_times_mean_free_path_along_worst_axis_1e-16_ohm_m2": 18.6}, "ground_state": {"method": "r²SCAN", "program": "dft", "energy_above_hull_meV_per_atom": 0, "magnetic_order": "antiferromagnetic"}, "notes_on_the_results": {"notes": ["The plasma frequency is 3.90 eV in the ab plane and 4.45 along c, with a root mean square of 4.09. On their own k-mesh, these sums have 0.30 states per eV and atom at the Fermi level.", "The resistivity times λ is 18.6 × 10⁻¹⁶ Ω m² in the ab plane and 15.5 along c, with a harmonic mean of 17.4.", "The remaining notes are on the crystal's structure and ground state.", "In its magnetic order, a distortion strains the crystal by up to 0.3%, which is averaged out in the structure that is given."]}, "run_times": {"this_property": ["r²SCAN single point with band energies, 14 runs (6 atoms, 1,040 k-points, spin-polarised): from 10 s (bands at 162 k-points) to 36 s (bands at 1,398 k-points) on 16 vCPUs, summing to 5.1 min.", "BoltzTraP2, band interpolation and Boltzmann transport, 4 runs (6 atoms, 8 bands): from 7 s (162 irreducible k-points) to 49 s (2,634 irreducible k-points) on 4 vCPUs (AMD EPYC), summing to 78 s.", "BoltzTraP2, band interpolation and Boltzmann transport (6 atoms, 8 bands, 6,992 irreducible k-points): 3.2 min on 32 vCPUs (Intel Xeon).", "Together these used 3.1 vCPU-hours."]}}